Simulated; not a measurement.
{"formula": "ZnWF6", "space_group": "R-3", "property": "phonon spectrum", "method": {"name": "harmonic phonons by finite displacements in r²SCAN+U", "program": "The DFT code for the forces and phonopy 4.13 for the interpolation, with our own scripts for the force constants and sums", "known_error": "In our tests of r²SCAN on magnetic insulators, mostly with a U, the highest optical frequency at Γ, without any longitudinal shift, was typically 1% from the measured one and at worst 35% (17 crystals), and the entropy, which lacks the spins' part, up to 22% too low (4)."}, "notes": ["The force constants are from frozen waves at 4 distinct wavevectors, on a superlattice that is at least 10 Å across.", "The LO–TO splitting is from Born charges and ε∞ found by perturbation theory with PBEsol+U, on the crystal as relaxed in PBEsol+U, with a U of 6.2 eV on W, so the longitudinal modes and the highest frequency are less sure than the rest.", "The sums over the modes are given whether or not the crystal survives to each temperature, and leave out anharmonicity, thermal expansion and the spins' part.", "An instability between the calculated wavevectors could be missed, as could a weak one to a uniform strain.", "The Debye temperature is that of a Debye spectrum with the same mean frequency, and can lie far from the usual one, which rests on the sound waves.", "Wavevectors q are in the reciprocal axes of the conventional cell.", "The values leave out spin–orbit coupling.", "The remaining notes are on the crystal's structure and ground state.", "The gap in r²SCAN+U may be too narrow, but a U on Mo or W can also open a gap in a crystal that is really a metal.", "The magnetic orders were compared without spin–orbit coupling, which is strong on W, and can change which is lowest.", "r²SCAN+U can choose the wrong magnetic order, or give one to a crystal that really has none."], "caution": "Some of these results are doubtful; see the notes after them.", "structure": {"cell": {"a": 5.075, "c": 14.202}, "sites": [["Zn", "3a", 0, 0, 0], ["W", "3b", 0, 0, 0.5], ["F", "18f", 0.0069, 0.3712, 0.2503]], "relaxed_in": "r²SCAN+U (U = 3 eV on W)", "starting_structure": "a calculated one from the Materials Project"}, "values": {"has_imaginary_modes": false, "highest_frequency_cm-1": 649, "optical_frequencies_at_gamma_cm-1": [114, 114, 133, 133, 175, 175, 177, 180, 180, 200, 223, 246, 302, 302, 311, 356, 356, 506, 506, 514, 649], "frequencies_at_zone_boundary_cm-1": {"q = (0, 0, 3/2)": [40, 40, 80, 80, 116, 135, 145, 145, 155, 155, 221, 224, 232, 232, 275, 275, 296, 297, 404, 404, 471, 471, 639, 643], "q = (0, 1/2, 1)": [48, 58, 77, 91, 131, 145, 151, 157, 161, 173, 174, 206, 209, 229, 242, 302, 315, 329, 347, 508, 514, 526, 530, 625], "q = (1/2, 0, 1/2)": [71, 81, 87, 90, 106, 114, 122, 144, 164, 189, 212, 221, 253, 255, 273, 276, 288, 298, 373, 419, 474, 481, 618, 638]}, "dispersion_cm-1": {"(ζ, 0, 0)": {"ζ = 0": [0, 0, 0, 114, 114, 133, 154, 175, 175, 177, 180, 191, 200, 223, 246, 302, 311, 326, 356, 356, 506, 514, 614, 649], "ζ = 3/8*": [43, 58, 87, 97, 111, 127, 137, 154, 158, 181, 207, 222, 228, 246, 266, 271, 301, 316, 363, 404, 493, 499, 608, 639], "ζ = 3/4*": [36, 77, 84, 93, 108, 114, 144, 151, 161, 187, 197, 218, 223, 251, 271, 279, 288, 314, 385, 409, 473, 510, 613, 637], "ζ = 9/8*": [43, 50, 80, 92, 96, 138, 141, 144, 155, 175, 211, 216, 224, 237, 268, 283, 297, 309, 376, 410, 482, 493, 627, 642], "ζ = 3/2": [48, 58, 77, 91, 131, 145, 151, 157, 161, 173, 174, 206, 209, 229, 242, 302, 315, 329, 347, 508, 514, 526, 530, 625]}, "(ζ, ζ, 0)": {"ζ = 0": [0, 0, 0, 114, 114, 133, 154, 175, 175, 177, 180, 191, 200, 223, 246, 302, 311, 326, 356, 356, 506, 514, 614, 649], "ζ = 1/6*": [14, 55, 64, 99, 116, 136, 144, 151, 172, 177, 192, 216, 231, 237, 254, 289, 293, 321, 362, 386, 490, 514, 609, 642], "ζ = 1/4*": [34, 82, 89, 96, 112, 120, 128, 151, 174, 186, 203, 221, 223, 259, 261, 270, 291, 319, 378, 403, 480, 518, 601, 636], "ζ = 1/3*": [51, 73, 86, 103, 114, 125, 133, 150, 178, 192, 196, 210, 222, 241, 256, 283, 301, 317, 379, 425, 489, 522, 587, 631], "ζ = 1/2": [48, 58, 77, 91, 131, 145, 151, 157, 161, 173, 174, 206, 209, 229, 242, 302, 315, 329, 347, 508, 514, 526, 530, 625]}, "(0, 0, ζ)": {"ζ = 0": [0, 0, 0, 114, 114, 133, 133, 175, 175, 180, 180, 189, 223, 239, 246, 302, 302, 315, 356, 356, 506, 506, 634, 649], "ζ = 3/8*": [21, 21, 36, 109, 109, 134, 134, 162, 162, 183, 196, 196, 218, 242, 251, 298, 298, 314, 362, 362, 502, 502, 634, 648], "ζ = 3/4*": [37, 37, 69, 95, 95, 138, 138, 157, 157, 168, 213, 213, 216, 238, 267, 290, 290, 312, 377, 377, 492, 492, 636, 647], "ζ = 9/8*": [43, 43, 82, 82, 98, 142, 142, 150, 156, 156, 217, 226, 226, 230, 280, 280, 283, 306, 395, 395, 478, 478, 638, 645], "ζ = 3/2": [40, 40, 80, 80, 116, 135, 145, 145, 155, 155, 221, 224, 232, 232, 275, 275, 296, 297, 404, 404, 471, 471, 639, 643]}}, "density_of_states": {"bin_width_cm-1": 40, "percent_of_modes": [2, 8, 11, 13, 11, 11, 7, 10, 2, 4, 3, 1, 7, 1, 2, 5, 1]}, "mean_frequency_cm-1": 259, "mean_frequency_by_element_cm-1": {"Zn": 186, "W": 176, "F": 285}, "debye_temperature_of_the_mean_frequency_K": 497, "widest_gap_cm-1": 18, "branch_groups": [{"branches": 18, "range_cm-1": [0, 329], "kinetic_energy_percent": {"F": 69, "Zn": 16, "W": 14}}, {"branches": 6, "range_cm-1": [347, 649], "kinetic_energy_percent": {"F": 92}}], "zero_point_energy_meV_per_atom": 48.2, "vibrational_free_energy_meV_per_atom": {"50 K": 48, "100 K": 45, "200 K": 30, "298 K": 7, "600 K": -105, "1000 K": -311}, "vibrational_entropy_J_per_K_mol_atoms": {"50 K": 2.9, "100 K": 8.6, "200 K": 19.0, "298 K": 27.0, "600 K": 43.0, "1000 K": 55.4}, "isochoric_heat_capacity_J_per_K_mol_atoms": {"50 K": 5.1, "100 K": 11.6, "200 K": 18.4, "298 K": 21.3, "600 K": 23.9, "1000 K": 24.5}, "isochoric_specific_heat_at_298_K_J_per_g_K": 0.469, "mean_on_site_force_constant_N_per_m": {"Zn": 167, "W": 612, "F": 122}, "rms_displacement_along_one_axis_at_298_K_Å": null, "rms_displacement_along_one_axis_at_0_K_Å": null, "rms_displacement_by_axis_at_298_K_Å": null}, "ground_state": {"method": "r²SCAN+U", "program": "dft", "energy_above_hull_meV_per_atom": 0, "magnetic_order": "ferromagnetic", "kind_of_order_is_decided_in_this_method": false}, "notes_on_the_results": {"notes": ["No mode is imaginary at the wavevectors that were calculated. Between them the interpolation dips to 17i cm⁻¹ in a few modes, which is probably its own error. Calculated directly at q = (0, 1/5, 2/5), where it gave 14i, the lowest mode is 18 cm⁻¹.", "The optical frequencies at Γ are without the shift of the longitudinal modes, which takes none above the highest.", "The zone's boundary is listed only where a wave doubles the cell. The softest mode there has 75% of its kinetic energy on F and 25% on Zn, and moves the atoms mostly perpendicular to c. F moves furthest.", "The displacements are unsettled and may be far off, and the sums at 50 to 200 K are less sure than the rest, since they rest on the longest waves, which the interpolation makes too soft.", "The forces are those of its calculated ferromagnetic order at 0 K.", "The dispersion's lines are in the reciprocal axes of the conventional cell, and run from Γ up to the wave that doubles the primitive cell. A point with * is interpolated, which is least sure for the lowest branches, and can make a real mode imaginary. At ζ = 0 the longitudinal modes have their shift for that direction. Here the interpolation may well make the lowest modes too soft.", "The remaining notes are on the crystal's structure and ground state.", "The magnetic order is undecided, since the lowest states are too close to rank with confidence.", "The gap depends on the order: in r²SCAN+U and on the same k-points, another state, with opposed spins and no net moment, has a gap that is 0.05 eV wider."]}, "run_times": {"this_property": ["r²SCAN+U single point, 2 runs (8 atoms, spin-polarised): 15 s (6×6×6 k-mesh) and 29 s (240 k-points) on 4 vCPUs (AMD EPYC).", "r²SCAN+U single point, 54 runs (spin-polarised): from 16 s (8 atoms, 6×6×6 k-mesh) to 1.9 min (40 atoms, 48 k-points) on 16 vCPUs (AMD EPYC), summing to 38 min.", "PBEsol+U single point, 5 runs (8 atoms, spin-polarised): from 4 s (4×4×4 k-mesh, light settings) to 13 s (7×7×7 k-mesh) on 4 vCPUs (AMD EPYC), summing to 38 s.", "PBEsol+U search for the lowest filling of the orbitals, 2 runs (8 atoms, 25 k-points, spin-polarised, light settings): 3 to 10 s each on 4 vCPUs (AMD EPYC).", "PBEsol+U relaxation (8 atoms, 98 k-points, spin-polarised, 7 steps): 13 s on 4 vCPUs (AMD EPYC).", "PBEsol+U single point with band energies, 2 runs (8 atoms, 7×7×7 k-mesh, spin-polarised): 12 s (bands at 10 k-points) and 19 s (bands at 92 k-points) on 4 vCPUs (AMD EPYC).", "PBEsol+U DFPT permittivity and Born charges with their ground state (8 atoms, 98 k-points, further k-points of its own for the field's response, spin-polarised): 25 s on 16 vCPUs (AMD EPYC).", "phonopy, phonon spectrum and thermal properties from given force constants (8 atoms): 5 s on 4 vCPUs (AMD EPYC).", "phonopy, phonon density of states from given force constants (8 atoms): 2 s on 4 vCPUs (AMD EPYC).", "phonopy, phonon dispersion from given force constants (8 atoms): 2 s on 4 vCPUs (AMD EPYC).", "Together these used 10 vCPU-hours."]}}